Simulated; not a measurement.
{"formula": "CaLa2C", "space_group": "P-3m1", "property": "orbital make-up of the electronic states", "method": {"name": "r²SCAN, with Löwdin's projections of the states", "program": "our DFT code", "known_error": "In our tests on 61 crystals, our DFT code and VASP agreed within 0.05 eV on a centre and 1 point on a share nine times in ten, but another choice of orbitals often changes a share by 10 to 60% of itself, and typically moves a centre by 0.1 eV, or by 0.3 for an early metal's d and 0.7 for a metal's p."}, "notes": ["Our DFT code projects the states on free atoms' orbitals, made orthogonal by Löwdin's method, and our own script averages over energy, so counts and shares are approximate.", "A shell's centre is the mean energy of the middle 80% of its filled states, over all its element's atoms, and its marks are the means around their 10% and 90% points. Its count includes its share of the bonds, so a formally empty shell has one too.", "Energies are from the Fermi level, and states are counted down to −12 eV, or −17 for La 5d and C 2p. A shell may have gaps between its marks, so its centre is a mean and needn't be a level. Weight in a distant band can pull a mark far out, and the centre too.", "Densities of states are of both spins, and are converged to about 5%, except beside narrow peaks and in dips. Those at the Fermi level are averaged over about 0.1 eV, so beside a steep edge they take in its tail.", "The rest of the states lies in shells that aren't named, such as most elements' outer s, or in no orbital, as between the atoms. Most metals' empty p shells aren't projected on, so their neighbours' counts and shares take in part of that weight.", "The empty d shell of Ca is projected on for the shares, and not for the counts.", "The d shells of Ca and La are wide enough to take in part of the neighbours' states, so their weight in the filled states and at the Fermi level can be too high.", "The f shell of La is empty in the free atom, so its count is mixed in from other states, and its weight in the filled states and at the Fermi level depends much on the projection."], "values": {"filled_shells": {"La 5d": {"electrons_per_atom": 2.1, "centre_eV": null, "lower_mark_eV": null, "upper_mark_eV": -0.3}, "La 4f": {"electrons_per_atom": 0.1, "centre_eV": -1.64, "lower_mark_eV": -5.6, "upper_mark_eV": -0.3}, "C 2p": {"electrons_per_atom": 3.1, "centre_eV": -1.86, "lower_mark_eV": -2.7, "upper_mark_eV": -1.2}}, "states_at_the_fermi_level_per_eV_per_atom": 0.69, "mean_states_per_eV_per_atom_in_ranges_from_the_fermi_level": {"−1.5 to 0 eV": 0.6, "−0.3 to 0 eV": 0.58, "0 to 0.3 eV": 1.02, "0 to 1.5 eV": 1.1}, "shares_at_the_fermi_level_percent": {"La 5d": 58, "Ca 3d": 20, "La 4f": 4, "C 2p": 3, "the rest": 15}, "states_at_the_fermi_level_per_eV_per_atom_of_its_element": {"Ca 3d": 0.55, "La 5d": 0.81, "La 4f": 0.058, "C 2p": 0.084}}, "structure": {"cell": {"a": 3.797, "c": 10.193}, "sites": [["Ca", "1a", 0, 0, 0], ["La", "2d", "1/3", "2/3", 0.3586], ["C", "1b", 0, 0, 0.5]], "relaxed_in": "r²SCAN", "starting_structure": "a calculated one from the Alexandria database"}, "ground_state": {"method": "r²SCAN", "program": "our DFT code", "energy_above_hull_meV_per_atom": null, "magnetic_order": "antiferromagnetic"}, "notes_on_the_results": {"notes": ["Part of La 5d lies far down, among the s bands, which pull its lower mark down to −6.4 eV, and can pull its centre too, which comes out at −1.72 eV, so neither is given as a value.", "Within 1.5 eV of the Fermi level the density of states, per eV and atom and averaged over about 0.1 eV, is highest (1.47) at the upper end of that range. Within 1.5 eV of the Fermi level it is lowest (0.30) at −1.20 eV.", "The remaining notes are on the crystal's structure and ground state.", "The spin density's absolute value adds up to 0.89 μB per formula unit, and the moments within atomic spheres, without their signs, to 0.03. Before it's relaxed, this state lies 13.5 meV per atom below the one without spin. Another pattern of the spins is too close in energy to rank, so the pattern is in doubt, and with it the bands near the Fermi level. DFT often gives a metal weak moments that the real one lacks, so this one's may not be real.", "The energy above the hull has no value, since the competing phases weren't searched for spins that no one atom holds, which could lower them too."]}, "run_times": {"this_property": ["Our DFT code, r²SCAN single point with density of states, 2 runs (4 atoms, 484 k-points, 2,800-point k-mesh for the density of states, spin-polarised): 6.0 to 9.9 min each on 4 vCPUs (Intel Xeon).", "Our DFT code, r²SCAN single point with density of states, 2 runs (4 atoms, 484 k-points, 2,800-point k-mesh for the density of states, spin-polarised): 52 to 57 s each on 16 vCPUs (Intel Xeon).", "Together these used 93 vCPU-minutes.", "Of these, the runs added for the analysis of the shells (methods run: r²SCAN) used 38 vCPU-minutes.", "Of these, the runs added for the analysis of the Fermi level (methods run: r²SCAN) used 55 vCPU-minutes.", "A calculation may also rest on runs that weren't added for it."]}}